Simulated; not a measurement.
{"subject": "Diffusion of one Mo adatom on two layers of pseudomorphic W on Ru(0001)", "series": ["Adatoms on two layers of pseudomorphic W on Ru(0001), in which the adatom changes", "Mo adatoms on Ru(0001), with a pseudomorphic cap beneath them, in which the cap changes"], "substrate": "The cell has Ru₄₈W₃₂ and one adatom, in 10.79 × 10.79 Å at 60°, and is 24.0 Å high. It was cut from the hcp crystal (a = 2.697 Å in r²SCAN+rVV10, and r²SCAN+rVV10's c/a of 1.577), with close-packed rows along x, and its lowest 32 atoms are held. The added element's arrangement is a chosen model, begun on the sites that continue the metal's own stacking, and wasn't compared with others, such as mixed, clustered or misfitted ones. The clean slab was relaxed in each semilocal method, also from one random shake, after which it distorted by up to 0.44 Å in r²SCAN+rVV10 (which lowers the cell by 0.43 eV). Each method keeps its own lowest structure, and the others' began from r²SCAN+rVV10's. No other reconstruction was tried, whatever the real face does.", "method": {"r²SCAN+rVV10": "Plane-wave PAW in the DFT code, with a cutoff of 450 eV (the middle of a smooth one), 3 × 3 k-points centred on Γ, Gaussian smearing of 0.15 eV extrapolated to zero, and a dipole correction. Sites and saddles were run without spin, unless a test of each found a lower magnetic state. Each site and saddle is converged to 0.03 eV/Å on DFT's own forces, and each saddle's DFT curvature along its path is negative or nearly zero, unless a doubt says otherwise. Forces had an SCF tolerance of 1e-6 eV an atom, which is looser than the default. Each energy had the default, and the program's search for lower electronic states.", "PBEsol": "Converged in the same way at its own lattice constant (-0.2%), with a cutoff of 420 eV. r²SCAN+rVV10's points didn't give its barriers, so it had a search of its own, from those paths.", "RPBE": "Converged in the same way at its own lattice constant (+1.4%), with a cutoff of 420 eV. Its points began at r²SCAN+rVV10's, and it had no search of its own for other sites or paths.", "search": "The learned potential PET-MAD-S v1.6.0 and then PET-OMAD-S v1.0.0, corrected to this case's 394 r²SCAN+rVV10 points, proposed the structures. From 10 unlike places it found 17 sites and traced 111 paths between sites, and 4 exchanges with one surface atom, of which DFT followed the lowest if it came within about 0.6 eV of the hops. Every energy here is DFT's, but which sites a saddle joins, and the stability of each point in other directions, rest on that corrected potential. An exchange that DFT didn't follow can still end far below the adatom's lowest site.", "left_out": "The energies have no zero-point or thermal part, and no spin–orbit coupling. The cell is neutral, and the surface has no defects but those named."}, "known_errors": ["No measurement on a strained, capped, alloyed or partly covered metal was compared. Against 87 measured barriers on flat faces, mostly of metals, r²SCAN+rVV10's median error is 26% (0.08 eV), more often too high than too low, which misses our mark of 20%. Between cases that share an adatom or a substrate and differ by over 0.1 eV, it has the right order in 169 of 186 pairs, with a mean error of 47% of the mean difference. The measurements have errors too, and those of different laboratories sometimes differ severalfold. On the 67 that all three have, the median errors are 25% in r²SCAN+rVV10, 26% in PBEsol and 19% in RPBE.", "Against 26 measured adsorption energies of metal atoms, nearly all on metals, r²SCAN+rVV10's median error is 26% (0.53 eV; always guessing the measured median gives 15%), and it binds too strongly in 21. That misses our mark of 10%.", "A harder search from other starts, begun on another potential, was made for 24 random cases of this sort. It changed none of 31 barriers by over 0.03 eV, and 2 more had a value in only one of the searches. Rearranged structures are only met by chance, and it met one over 0.1 eV below the usual search's lowest in 1 of those cases. In one its lowest site was 1.6 eV (20%) higher.", "In 15 random cases on flat metals, two more layers with a finer k-mesh and more vacuum changed barriers by a mean of 0.01 eV (2% of their mean size) and at most 0.03 eV, and adsorption energies by a mean of 0.04 eV (1% or less of their mean size) and at most 0.14 eV. In 1 case the larger cell gave no barrier. In one more the two cells' lowest sites were unlike structures, 2.8 eV apart.", "In 11 random cases on flat metals, a wider cell changed barriers by a mean of 0.01 eV (3% of their mean size) and at most 0.07 eV, and adsorption energies by a mean of 0.04 eV (1% of their mean size) and at most 0.11 eV. In one more the two cells' lowest sites were unlike structures, 1.1 eV apart."], "meanings": "An adsorption energy is from the clean slab and the free atom, and is negative where the atom binds. A barrier for hopping is the highest saddle on the lowest route that was found from the adatom's lowest site to a copy of it, less that site's energy. A structure counts as rearranged, and not as a site, if an atom of the slab has left its place, or if the adatom lies over 2 Å below where it would touch the slab from above (by covalent radii).", "doubts": ["Some of these results are doubtful; see the notes after them."], "energies_eV": {"barrier for hopping, in the easiest direction": {"PBEsol": 0.184}, "barrier for hopping, in any other direction": {"PBEsol": 0.185}}, "not_found": ["The barrier for hopping in the easiest direction isn't given in r²SCAN+rVV10 and RPBE, as a structure that it uses has a whole endless row of the surface slid along, which only so small a cell allows.", "The barrier for hopping in any other direction isn't given in r²SCAN+rVV10 and RPBE, as a structure that it uses has a whole endless row of the surface slid along, which only so small a cell allows.", "The adsorption energy isn't given in r²SCAN+rVV10 and RPBE, as a structure that it uses has a whole endless row of the surface slid along, which only so small a cell allows.", "The adsorption energy isn't given in PBEsol, as the adatom seems to set off a change of the whole top layer, which the clean slab lacks."], "agreement_between_methods": ["In RPBE the saddle that is given here for another direction is the lower one, so there it gives the easiest direction's barrier."], "rates_per_second": {"about": "At 25, 100, 250 and 400 °C, for crossing one copy of that saddle from the site that its barrier counts from, by transition-state theory with no tunnelling or recrossing. The prefactors haven't been checked against measurements, and an error of 0.1 eV in a barrier changes a rate 49-fold at 25 °C and 5.6-fold at 400 °C.", "hopping, in the easiest direction": {"prefactor": "6.2e12, 7.8e12, 1.1e13, 1.4e13 (assumed to be kT/h, so these rates may be tenfold off or more)", "PBEsol": "4.8e9, 2.5e10, 1.8e11, 5.9e11"}, "hopping, in any other direction": {"prefactor": "6.2e12, 7.8e12, 1.1e13, 1.4e13 (assumed to be kT/h, so these rates may be tenfold off or more)", "PBEsol": "4.6e9, 2.5e10, 1.8e11, 5.8e11"}}, "sites_and_saddles_in_r²SCAN+rVV10": {"lowest site": {"nearest_neighbours_A": "2 W at 2.42, 1 W at 2.76, 1 W at 2.79", "height_over_the_clean_slab's_outermost_atom_A": 1.85, "most_displaced_atom_of_the_slab": "W, by 0.83 Å", "adatom's_Bader_charge_e": 0.01, "adatom's_Hirshfeld_moment_muB": 0.0, "change_in_the_work_function_eV": -0.86, "atoms_around_the_adatom_A": "Mo 0.00 0.00 0.00; W -0.83 1.33 -1.84; W 0.91 -1.14 -1.93; W -1.81 -1.06 -1.80; W 1.87 1.21 -1.68; W -0.32 -3.46 -1.93; W 0.76 3.56 -1.83; W -3.53 1.26 -1.83"}, "saddle of the hop in the easiest direction, whose barrier isn't given": {"energy_over_the_lowest_site_eV": 0.255, "place": "0.2 Å from a bridge", "nearest_neighbours_A": "1 W at 2.44, 1 W at 2.46, 1 W at 2.52", "height_over_the_clean_slab's_outermost_atom_A": 1.78, "most_displaced_atom_of_the_slab": "W, by 0.63 Å", "adatom's_Bader_charge_e": 0.01, "adatom's_Hirshfeld_moment_muB": 0.0, "change_in_the_work_function_eV": -0.78, "adatom's_rough_share_of_the_motion_along_the_path": 0.18, "atoms_around_the_adatom_A": "Mo 0.00 0.00 0.00; W 1.28 -0.75 -1.93; W -0.33 1.60 -1.84; W -1.61 -0.87 -1.72; W 2.44 1.63 -1.72; W -0.21 -3.05 -1.74; W -3.08 1.30 -1.76"}, "saddle of the hop in another direction, whose barrier isn't given": {"energy_over_the_lowest_site_eV": 0.268, "place": "an hcp hollow (above an atom of the second layer)", "nearest_neighbours_A": "1 W at 2.42, 1 W at 2.46, 1 W at 2.53", "height_over_the_clean_slab's_outermost_atom_A": 1.86, "most_displaced_atom_of_the_slab": "W, by 0.63 Å", "adatom's_Bader_charge_e": 0.03, "adatom's_Hirshfeld_moment_muB": 0.0, "change_in_the_work_function_eV": -0.78, "adatom's_rough_share_of_the_motion_along_the_path": 0.07, "atoms_around_the_adatom_A": "Mo 0.00 0.00 0.00; W 1.15 1.02 -1.87; W -0.23 -1.61 -1.84; W -1.62 0.68 -1.83; W 2.34 -1.40 -1.77; W -0.39 3.19 -1.83; W -2.89 -1.77 -1.90"}, "other site 1": {"energy_over_the_lowest_site_eV": 0.0, "nearest_neighbours_A": "2 W at 2.42, 1 W at 2.77, 1 W at 2.78", "height_over_the_clean_slab's_outermost_atom_A": 1.85, "most_displaced_atom_of_the_slab": "W, by 0.80 Å", "adatom's_Bader_charge_e": 0.01, "adatom's_Hirshfeld_moment_muB": 0.0, "change_in_the_work_function_eV": -0.86, "atoms_around_the_adatom_A": "Mo 0.00 0.00 0.00; W -1.57 0.07 -1.84; W 1.45 -0.20 -1.93; W 0.02 2.11 -1.80; W -0.11 -2.21 -1.68; W 2.85 2.01 -1.93; W -2.70 -2.43 -1.83; W -2.86 2.44 -1.83"}, "other site 2": {"energy_over_the_lowest_site_eV": 0.0, "place": "0.4 Å from a bridge", "nearest_neighbours_A": "2 W at 2.42, 1 W at 2.77, 1 W at 2.78", "height_over_the_clean_slab's_outermost_atom_A": 1.85, "most_displaced_atom_of_the_slab": "W, by 0.49 Å", "adatom's_Bader_charge_e": 0.01, "adatom's_Hirshfeld_moment_muB": 0.0, "change_in_the_work_function_eV": -0.86, "atoms_around_the_adatom_A": "Mo 0.00 0.00 0.00; W 1.57 0.06 -1.84; W -1.45 -0.21 -1.93; W -0.02 2.10 -1.80; W 0.11 -2.22 -1.68; W -2.85 2.01 -1.93; W 2.70 -2.43 -1.83; W 2.86 2.43 -1.83"}, "other site 3": {"energy_over_the_lowest_site_eV": 0.0, "nearest_neighbours_A": "2 W at 2.42, 1 W at 2.77, 1 W at 2.78", "height_over_the_clean_slab's_outermost_atom_A": 1.85, "most_displaced_atom_of_the_slab": "W, by 0.84 Å", "adatom's_Bader_charge_e": 0.01, "adatom's_Hirshfeld_moment_muB": 0.0, "change_in_the_work_function_eV": -0.86, "atoms_around_the_adatom_A": "Mo 0.00 0.00 0.00; W -1.57 0.07 -1.85; W 1.45 -0.20 -1.93; W 0.02 2.11 -1.80; W -0.11 -2.21 -1.68; W 2.85 2.02 -1.93; W -2.69 -2.42 -1.83; W -2.85 2.44 -1.83"}}, "in_the_other_searches": {"PBEsol": {"lowest site": {"nearest_neighbours_A": "2 W at 2.41, 1 W at 2.70, 1 W at 2.87", "size_of_the_adatom's_moment_muB": 0.0}, "saddle of the easiest hop": {"nearest_neighbours_A": "1 W at 2.40, 1 W at 2.44, 1 W at 2.60", "size_of_the_adatom's_moment_muB": 0.0}}}, "clean_surface": {"work_function_eV": {"r²SCAN+rVV10": 5.56, "PBEsol": 5.44, "RPBE": 5.19}, "top_layer's_d_band_centre_from_the_Fermi_level_eV": {"r²SCAN+rVV10": {"W": 0.14}}}, "free_atom": {"moment_muB": {"r²SCAN+rVV10": 6.0, "PBEsol": 6.0, "RPBE": 6.0}}, "notes_on_the_results": {"doubts": ["The search in r²SCAN+rVV10 and PBEsol ended with a site or path that DFT hadn't converged and that might change a barrier.", "The search in r²SCAN+rVV10 stopped at its limit of paths or time, with rival routes untraced, so a barrier may be too high, and the direction that is called the easiest is only the easiest that was found.", "In r²SCAN+rVV10 the routes are those of an earlier round of the search. The last round's corrected potential lost one of them, or put its site or top at a point that DFT hadn't converged, within 0.1 eV.", "At the lowest site an atom far from the adatom has moved by 0.8 Å, so its energy probably depends on the cell's size.", "At the saddle of the hop in another direction an atom far from the adatom has moved by 0.6 Å, so its energy probably depends on the cell's size.", "At the other site 1 an atom far from the adatom has moved by 0.4 Å, so its energy probably depends on the cell's size.", "At the other site 2 an atom far from the adatom has moved by 0.4 Å, so its energy probably depends on the cell's size.", "At the other site 3 an atom far from the adatom has moved by 0.7 Å, so its energy probably depends on the cell's size."]}, "run_times": ["r²SCAN+rVV10 relaxation of a bulk metal in the DFT code (2 atoms): 12 s on 8 vCPUs (AMD EPYC).", "r²SCAN+rVV10 relaxation of a clean slab (80 atoms): 661 s on 16 vCPUs (AMD EPYC).", "search for sites and paths on the learned potential PET-MAD-S v1.6.0 (81 atoms): 2,563 s on 8 vCPUs (Intel Xeon).", "r²SCAN+rVV10 single points that steer the search in the DFT code, 42 runs (81 atoms): 55 to 779 s each on 16 vCPUs (AMD EPYC, AMD EPYC 9755, AMD EPYC 9R45, Intel Xeon, Intel Xeon 6975P-C).", "search for sites and paths on the learned potential PET-OMAD-S v1.0.0, corrected to the DFT points so far, 25 runs (81 atoms): 1,236 to 5,709 s each on 16 vCPUs (AMD EPYC, Intel Xeon).", "r²SCAN+rVV10 points that settle a minimum, and its search for lower states, in the DFT code, 8 runs (81 atoms): 886 to 2,933 s each on 16 vCPUs (AMD EPYC, AMD EPYC 9755, Intel Xeon).", "r²SCAN+rVV10 points that settle a saddle, and its search for lower states, in the DFT code, 36 runs (81 atoms): 314 to 4,617 s each on 16 vCPUs (AMD EPYC, AMD EPYC 9755, AMD EPYC 9R45, Intel Xeon, Intel Xeon 6975P-C).", "r²SCAN+rVV10 single point of a clean slab, with the search for lower states, in the DFT code (80 atoms): 1,057 s on 16 vCPUs (AMD EPYC).", "r²SCAN+rVV10 states of a free atom in the DFT code (1 atoms): 25 s on 8 vCPUs (AMD EPYC).", "PBEsol relaxation of a bulk metal in the DFT code (2 atoms): 8 s on 8 vCPUs (AMD EPYC).", "PBEsol relaxation of a clean slab, 2 runs (80 atoms): 48 to 378 s each on 16 vCPUs (AMD EPYC).", "PBEsol single point of a clean slab, with the search for lower states, in the DFT code (80 atoms): 827 s on 16 vCPUs (Intel Xeon).", "PBEsol states of a free atom in the DFT code (1 atoms): 10 s on 8 vCPUs (AMD EPYC).", "PBEsol points that settle a minimum, and its search for lower states, in the DFT code, 8 runs (81 atoms): 404 to 658 s each on 16 vCPUs (AMD EPYC, AMD EPYC 9755, Intel Xeon, Intel Xeon 6975P-C).", "PBEsol points that settle a saddle, and its search for lower states, in the DFT code, 19 runs (81 atoms): 433 to 1,719 s each on 16 vCPUs (AMD EPYC, AMD EPYC 9755, Intel Xeon, Intel Xeon 6975P-C, Intel Xeon Platinum 8488C).", "PBEsol single points that steer the search in the DFT code, 18 runs (81 atoms): 63 to 273 s each on 16 vCPUs (AMD EPYC 9755, Intel Xeon 6975P-C).", "PBEsol single points that steer the search in the DFT code, 4 runs (81 atoms): 10 to 25 s each on one H100.", "PBEsol points that settle a saddle, and its search for lower states, in the DFT code, 10 runs (81 atoms): 44 to 86 s each on one H100.", "PBEsol points that settle a minimum, and its search for lower states, in the DFT code, 6 runs (81 atoms): 34 to 69 s each on one H100.", "RPBE relaxation of a bulk metal in the DFT code (2 atoms): 8 s on 8 vCPUs (AMD EPYC).", "RPBE relaxation of a clean slab, 2 runs (80 atoms): 49 to 370 s each on 16 vCPUs (AMD EPYC).", "RPBE single point of a clean slab, with the search for lower states, in the DFT code (80 atoms): 451 s on 16 vCPUs (Intel Xeon 6975P-C).", "RPBE states of a free atom in the DFT code (1 atoms): 9 s on 8 vCPUs (AMD EPYC).", "RPBE points that settle a minimum, and its search for lower states, in the DFT code, 3 runs (81 atoms): 474 to 562 s each on 16 vCPUs (AMD EPYC, Intel Xeon).", "RPBE points that settle a saddle, and its search for lower states, in the DFT code, 5 runs (81 atoms): 456 to 1,753 s each on 16 vCPUs (AMD EPYC, Intel Xeon)."]}